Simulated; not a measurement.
{"formula": "BaSrIn2", "space_group": "P4/mmm", "property": "electric field gradients and quadrupole couplings", "method": {"name": "r²SCAN", "program": "dft", "known_error": "In our tests on 74 crystals, 83 quadrupole couplings of various elements lay typically 10% from the measured ones, and within 25% four times in five, though small ones can be far off."}, "notes": ["The gradients are for atoms at rest. Vzz is the tensor's principal value of largest size. A coupling is the size of eQVzz/h, for the isotope's tabulated quadrupole moment Q (Stone, IAEA, INDC(NDS)-0833, 2021).", "Spin–orbit coupling is left out, which can move the gradients at and beside In. In our tests it moved some heavy elements' by next to nothing, and Bi's in Bi₂Se₃ by over half."], "caution": "Some of these results are doubtful; see the notes after them.", "structure": {"cell": {"a": 4.179, "c": 8.251}, "sites": [["Ba", "1a", 0, 0, 0], ["Sr", "1b", 0, 0, 0.5], ["In", "2h", 0.5, 0.5, 0.2813]], "relaxed_in": "r²SCAN", "starting_structure": "a calculated one from the Alexandria database"}, "values": {"sites": {"Ba": {"Vzz_1e21_V_per_m2": -4.11, "asymmetry": 0.0, "isotope": "137Ba", "quadrupole_coupling_size_MHz": 23.5, "highest_NQR_line_MHz": 11.7}, "Sr": {"Vzz_1e21_V_per_m2": 2.46, "asymmetry": 0.0, "isotope": "87Sr", "quadrupole_coupling_size_MHz": 18.2, "highest_NQR_line_MHz": 3.03}, "In": {"Vzz_1e21_V_per_m2": -1.62, "asymmetry": 0.0, "Vzz_axis": "along c (towards a neighbouring In)", "isotope": "115In", "quadrupole_coupling_size_MHz": 30.2, "highest_NQR_line_MHz": 5.04}}}, "ground_state": {"method": "r²SCAN", "program": "dft", "energy_above_hull_meV_per_atom": 29, "magnetic_order": "none"}, "notes_on_the_results": {"notes": ["By Löwdin's projections, In's p orbital along the axis of Vzz holds 0.69 electrons, and the two across it 0.69 each on average. These counts move charge from anions to cations, so they compare only between sites with like neighbours, and to about 0.03 electron. In our tests an imbalance of under 0.2 electron followed the gradient poorly.", "At Ba and Sr, a coarser mesh of k-points may change the gradient by up to a quarter, or by 0.04 × 10²¹ V/m² where it is small.", "The remaining notes are on the crystal's structure and ground state.", "Learned potentials relaxed some other structures of this formula and put them higher, and DFT didn't calculate them, so one may still be lower."]}, "run_times": {"this_property": ["r²SCAN single point with electric field gradients (4 atoms, 7,056 k-points): 15 s on 16 vCPUs (AMD EPYC).", "r²SCAN single point with electric field gradients (4 atoms, 2,744 k-points): 18 s on 4 vCPUs (AMD EPYC).", "r²SCAN single point (4 atoms, 1,440 k-points): 17 s on 4 vCPUs (AMD EPYC).", "Together these used 6.3 vCPU-minutes."]}}